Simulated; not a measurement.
{"material": "amorphous Ge₀.₇Ta₀.₃O₂.₁₅ on Ge", "family": "amorphous insulators on silicon, germanium and other cubic channels", "design": {"channel": "Ge", "host": "Ge", "guest": "Ta", "share": 0.3, "nitrogen": 0}, "what": "one cell of amorphous Ge₀.₇Ta₀.₃O₂.₁₅", "formula": "Ta10Ge24O73", "method": "Quenched from the melt with the learned potential PET-MAD, which also gave the vibrations, and relaxed with its cell in r²SCAN (our DFT code). The gap with vibrations is from one snapshot, so its difference from the gap at rest is noisy. A gap is at Γ. It passes over one filled level for every 20 anions, and up to as many empty ones that are spread over fewer than ten atoms. The optical permittivity is from r²SCAN in VASP.", "check_against_measurements": {"summary": "This method failed its check, against internal photoemission from one group on 12 channels and photoemission from seven groups on silicon. Between channels, a change in the insulator's conduction edge over the channel's valence edge was 0.68 eV off (root mean square), where 0.5 was allowed and predicting no change gives 0.70. A change of insulator was 0.69 eV off for electrons, against 0.64, and 0.87 for holes, against 0.92. Without silica, both were about twice as far off as predicting no change. Against internal photoemission, the conduction edges of insulators other than silica lay 0.5 eV too low on silicon, on average, and 0.5 eV too high on germanium. Barriers for holes were 0.7 eV too high on average, and Al₂O₃'s and HfO₂'s on silicon 0.9 to 2.3 eV too high. Nine of the alloy channels weren't compared, SiGe among them. The channel's gap, which the barrier for electrons subtracts, is unchecked, as are the density, the permittivity and the bonds.", "properties": {}}, "caveats": ["By our own rule, a cell is partly crystallised if its cations' strongest Bragg peak is over half a perfect crystal's. Glassy ones have 0.15 to 0.4 of it, and some lie between.", "The hybrid's gaps of these glasses can miss those of real films by about 2 eV either way. Silica's is 9.9 eV against a measured 8.9 (Afanas'ev and Stesmans, 2000)."], "quench_ps": 14.1, "partly_crystallised": false, "density_g_cm3": 4.06, "optical_permittivity_zz": 2.623, "gap_ev": {"r2scan": 4.168, "hse06": 5.308, "dielectric_dependent_pbe0": 7.425, "dielectric_dependent_pbe0_with_vibrations": 7.057}, "cations": {"Ge": {"anions_around": 4.083, "median_bond_angstrom": 1.748}, "Ta": {"anions_around": 5.1, "median_bond_angstrom": 1.91}}, "largest_force_left_ev_angstrom": 0.39, "structure_from_learned_potential": {"lattice_angstrom": [[12.266, 0.0, 0.0], [0.0, 12.266, 0.0], [0.0, 0.0, 12.266]], "sites_fractional": [["O", 0.3685, 0.9607, 0.232], ["O", 0.6518, 0.6284, 0.284], ["O", 0.7818, 0.2914, 0.0224], ["O", 0.1256, 0.3995, 0.3522], ["O", 0.494, 0.4641, 0.211], ["O", 0.3399, 0.4065, 0.616], ["Ge", 0.9116, 0.7173, 0.656], ["Ge", 0.6236, 0.3183, 0.7095], ["Ta", 0.7689, 0.9405, 0.3633], ["Ge", 0.0388, 0.8164, 0.4478], ["Ge", 0.0809, 0.1081, 0.9132], ["Ge", 0.6807, 0.8648, 0.6316], ["Ge", 0.7956, 0.3554, 0.8973], ["O", 0.9129, 0.5779, 0.6838], ["O", 0.727, 0.458, 0.1663], ["O", 0.9403, 0.35, 0.6486], ["Ge", 0.2962, 0.7236, 0.4833], ["O", 0.8562, 0.9721, 0.226], ["O", 0.7083, 0.1081, 0.9038], ["Ta", 0.3657, 0.2544, 0.6474], ["O", 0.996, 0.8465, 0.1022], ["O", 0.2879, 0.0301, 0.4117], ["O", 0.1602, 0.7235, 0.4403], ["Ge", 0.6249, 0.4906, 0.2593], ["O", 0.2559, 0.5624, 0.2813], ["O", 0.9461, 0.3655, 0.1832], ["O", 0.9343, 0.3767, 0.8802], ["O", 0.1064, 0.9088, 0.5382], ["O", 0.5165, 0.2292, 0.6693], ["O", 0.9532, 0.7269, 0.5201], ["Ta", 0.7027, 0.9698, 0.8904], ["Ge", 0.2516, 0.6251, 0.1557], ["O", 0.9268, 0.9382, 0.447], ["Ta", 0.3387, 0.5556, 0.6435], ["O", 0.5021, 0.7907, 0.1785], ["O", 0.2777, 0.7636, 0.1802], ["O", 0.1668, 0.177, 0.3386], ["O", 0.5362, 0.5134, 0.995], ["Ge", 0.948, 0.4782, 0.5848], ["O", 0.3343, 0.5604, 0.0628], ["O", 0.0349, 0.8238, 0.3044], ["O", 0.8522, 0.4718, 0.4781], ["O", 0.6352, 0.434, 0.3893], ["Ge", 0.9979, 0.0048, 0.5555], ["O", 0.0382, 0.6106, 0.313], ["O", 0.3877, 0.7818, 0.3917], ["O", 0.3179, 0.7179, 0.6233], ["O", 0.8777, 0.6483, 0.1741], ["Ge", 0.2405, 0.4018, 0.8337], ["O", 0.568, 0.7773, 0.6208], ["O", 0.2879, 0.572, 0.4862], ["Ge", 0.7587, 0.7037, 0.2309], ["O", 0.137, 0.0008, 0.1937], ["O", 0.2045, 0.1528, 0.9658], ["Ta", 0.1453, 0.545, 0.3951], ["O", 0.6961, 0.5862, 0.577], ["O", 0.0666, 0.1276, 0.5404], ["O", 0.6119, 0.934, 0.0154], ["O", 0.3094, 0.2556, 0.4932], ["O", 0.8506, 0.923, 0.8819], ["O", 0.9478, 0.2732, 0.3887], ["Ge", 0.8592, 0.1836, 0.3253], ["O", 0.7166, 0.7787, 0.1184], ["O", 0.4857, 0.5658, 0.6269], ["O", 0.9929, 0.7871, 0.752], ["O", 0.3883, 0.3298, 0.0502], ["O", 0.7415, 0.4874, 0.8991], ["Ge", 0.6051, 0.5137, 0.8733], ["Ge", 0.964, 0.9208, 0.7936], ["Ge", 0.7127, 0.4636, 0.5047], ["Ta", 0.2588, 0.0687, 0.2523], ["O", 0.6775, 0.3522, 0.584], ["O", 0.9219, 0.9939, 0.6754], ["Ge", 0.385, 0.8224, 0.2518], ["Ta", 0.0126, 0.7163, 0.1913], ["O", 0.7372, 0.2839, 0.7873], ["Ge", 0.8092, 0.3426, 0.1519], ["O", 0.9862, 0.0779, 0.0209], ["Ge", 0.4349, 0.46, 0.0802], ["O", 0.0816, 0.9776, 0.8506], ["O", 0.7015, 0.9206, 0.5044], ["O", 0.0745, 0.5148, 0.5327], ["Ge", 0.2531, 0.266, 0.0508], ["O", 0.1998, 0.3774, 0.9643], ["O", 0.7987, 0.7873, 0.3387], ["Ge", 0.0085, 0.3246, 0.7715], ["O", 0.1169, 0.6416, 0.1073], ["O", 0.6042, 0.6388, 0.8036], ["O", 0.3126, 0.1649, 0.153], ["O", 0.5499, 0.4156, 0.7843], ["O", 0.6454, 0.9439, 0.2662], ["O", 0.0308, 0.1876, 0.8046], ["O", 0.76, 0.2443, 0.2427], ["Ta", 0.0571, 0.2911, 0.2687], ["O", 0.7814, 0.7731, 0.6778], ["O", 0.6522, 0.9485, 0.7439], ["O", 0.1499, 0.2921, 0.1477], ["Ge", 0.599, 0.6457, 0.6607], ["Ta", 0.2182, 0.1344, 0.494], ["Ge", 0.6135, 0.8732, 0.1443], ["O", 0.3227, 0.2915, 0.79], ["O", 0.2831, 0.1222, 0.6405], ["O", 0.1267, 0.3995, 0.7478], ["O", 0.787, 0.0928, 0.4025], ["O", 0.2984, 0.5288, 0.7916], ["O", 0.9718, 0.1417, 0.236], ["Ta", 0.9864, 0.9958, 0.1504]]}, "structure_after_r2scan": {"lattice_angstrom": [[12.507, -0.353, 0.102], [-0.353, 12.791, 0.147], [0.102, 0.147, 12.081]], "sites_fractional": [["O", 0.3245, 0.9507, 0.2017], ["O", 0.6707, 0.6099, 0.3003], ["O", 0.7306, 0.2433, 0.0592], ["O", 0.1238, 0.4165, 0.2987], ["O", 0.4922, 0.4755, 0.228], ["O", 0.3953, 0.4173, 0.5898], ["Ge", 0.9524, 0.7182, 0.6607], ["Ge", 0.5662, 0.3075, 0.7304], ["Ta", 0.785, 0.9343, 0.384], ["Ge", 0.1188, 0.8092, 0.4667], ["Ge", 0.0902, 0.1193, 0.896], ["Ge", 0.718, 0.8496, 0.6517], ["Ge", 0.7362, 0.2772, 0.9162], ["O", 0.9348, 0.5836, 0.6911], ["O", 0.7162, 0.4369, 0.1804], ["O", 0.9189, 0.354, 0.6738], ["Ge", 0.3413, 0.705, 0.4015], ["O", 0.8615, 0.9667, 0.2299], ["O", 0.7868, 0.134, 0.8859], ["Ta", 0.3274, 0.2727, 0.6205], ["O", 0.0084, 0.8556, 0.127], ["O", 0.2966, 0.0852, 0.3792], ["O", 0.2508, 0.774, 0.4779], ["Ge", 0.6238, 0.4814, 0.2753], ["O", 0.2597, 0.6248, 0.3092], ["O", 0.9254, 0.353, 0.1595], ["O", 0.868, 0.3311, 0.8989], ["O", 0.1267, 0.9279, 0.5351], ["O", 0.4611, 0.232, 0.6735], ["O", 0.0282, 0.7202, 0.5374], ["Ta", 0.7681, 0.9947, 0.8916], ["Ge", 0.2632, 0.6394, 0.1607], ["O", 0.9315, 0.9216, 0.4449], ["Ta", 0.3445, 0.5465, 0.6121], ["O", 0.5167, 0.8905, 0.1176], ["O", 0.3397, 0.7479, 0.1104], ["O", 0.1606, 0.1984, 0.296], ["O", 0.5019, 0.5216, 0.9998], ["Ge", 0.9184, 0.4747, 0.6047], ["O", 0.3023, 0.5236, 0.1115], ["O", 0.0922, 0.814, 0.3247], ["O", 0.8102, 0.4858, 0.5174], ["O", 0.6186, 0.4203, 0.4069], ["Ge", 0.0063, 0.9933, 0.5377], ["O", 0.0399, 0.619, 0.3339], ["O", 0.4273, 0.7877, 0.3192], ["O", 0.4154, 0.6364, 0.4922], ["O", 0.8863, 0.6696, 0.1931], ["Ge", 0.2055, 0.4112, 0.8175], ["O", 0.602, 0.7717, 0.6752], ["O", 0.2254, 0.5499, 0.5105], ["Ge", 0.7621, 0.7046, 0.2465], ["O", 0.112, 0.0061, 0.2334], ["O", 0.2085, 0.1887, 0.9216], ["Ta", 0.1202, 0.5224, 0.4029], ["O", 0.6192, 0.573, 0.579], ["O", 0.0549, 0.1209, 0.5033], ["O", 0.7067, 0.9623, 0.0316], ["O", 0.2493, 0.3037, 0.4812], ["O", 0.8993, 0.9315, 0.8874], ["O", 0.9674, 0.2754, 0.3729], ["Ge", 0.8704, 0.1817, 0.3312], ["O", 0.6992, 0.7711, 0.14], ["O", 0.4397, 0.6191, 0.7097], ["O", 0.0249, 0.7924, 0.7599], ["O", 0.38, 0.3261, 0.0966], ["O", 0.6866, 0.4085, 0.9331], ["Ge", 0.5829, 0.4814, 0.892], ["Ge", 0.0018, 0.9234, 0.7859], ["Ge", 0.6722, 0.4589, 0.5332], ["Ta", 0.2496, 0.0706, 0.2308], ["O", 0.6567, 0.3532, 0.6265], ["O", 0.9456, 0.9834, 0.6692], ["Ge", 0.4037, 0.8447, 0.1895], ["Ta", 0.0261, 0.73, 0.2137], ["O", 0.635, 0.2314, 0.8231], ["Ge", 0.7846, 0.323, 0.1617], ["O", 0.0125, 0.0741, 0.0141], ["Ge", 0.4225, 0.4572, 0.1032], ["O", 0.1124, 0.9999, 0.8293], ["O", 0.7128, 0.9136, 0.5243], ["O", 0.0228, 0.469, 0.5079], ["Ge", 0.259, 0.2753, 0.0304], ["O", 0.2746, 0.3889, 0.9357], ["O", 0.7976, 0.7876, 0.3533], ["Ge", 0.9686, 0.3176, 0.8037], ["O", 0.1305, 0.6657, 0.1278], ["O", 0.6344, 0.595, 0.8198], ["O", 0.2854, 0.1528, 0.1101], ["O", 0.5043, 0.4092, 0.7968], ["O", 0.6634, 0.9446, 0.2841], ["O", 0.0136, 0.1901, 0.8026], ["O", 0.7598, 0.2425, 0.2797], ["Ta", 0.0493, 0.2996, 0.2291], ["O", 0.8253, 0.7679, 0.6607], ["O", 0.7114, 0.9395, 0.7605], ["O", 0.1371, 0.3001, 0.101], ["Ge", 0.5779, 0.638, 0.6966], ["Ta", 0.195, 0.1672, 0.4527], ["Ge", 0.6517, 0.8962, 0.151], ["O", 0.2315, 0.3072, 0.7269], ["O", 0.2705, 0.1375, 0.5886], ["O", 0.0682, 0.4119, 0.8371], ["O", 0.8162, 0.083, 0.4156], ["O", 0.2467, 0.5203, 0.7354], ["O", 0.9608, 0.15, 0.2155], ["Ta", 0.9856, 0.0041, 0.1529]]}, "run_times": ["r²SCAN and HSE06 on the channel's crystal in our DFT code (8 atoms): 44 s on 16 vCPUs (Intel Xeon).", "melt, quench and vibrations of the glass with PET-MAD, 6 runs (107 atoms): 1,189 to 2,142 s each on 4 vCPUs (AMD EPYC, Intel Xeon).", "r²SCAN relaxation of the glass in our DFT code, 6 runs (107 atoms): 182 to 937 s each on 16 vCPUs (AMD EPYC, Intel Xeon).", "levels of the glass in our DFT code, once with HSE06 and twice with dielectric-dependent PBE0, 6 runs (107 atoms): 372 to 772 s each on 16 vCPUs (AMD EPYC, Intel Xeon).", "melt and quench of the insulator on the channel with PET-MAD, 10 runs (230 atoms): 1,084 to 1,915 s each on 16 vCPUs (AMD EPYC).", "r²SCAN relaxation of the stack in our DFT code, 10 runs (230 atoms): 247 to 568 s each on 16 vCPUs (Intel Xeon)."]}